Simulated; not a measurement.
{"formula": "Y3HfAs4", "space_group": "Cmmm", "property": "Bader charges", "method": {"name": "r²SCAN, with Bader's analysis of the density", "program": "our DFT code", "known_error": "In our tests on over 100 crystals, our DFT code's and VASP's mean charges of an element differed by 0.01 e in the median, and by about 0.3 e at most, in perchlorates, where our DFT code's match a calculation with all the electrons."}, "notes": ["A Bader charge is not an oxidation state: in a salt it's usually smaller, and in an alloy it also counts how the atoms share the space.", "Our own script averages the atoms' charges, and gives any maximum of the density on a bond between two like atoms of a non-metal or metalloid to those atoms.", "Electrons between the atoms, as in an electride, count as an atom's unless the density has a maximum there.", "The values leave out spin–orbit coupling."], "values": {"mean_charges_e": {"Y": 1.78, "Hf": 1.85, "As": -1.8}, "mean_basin_volumes_Å3": {"Y": 15.3, "Hf": 14.9, "As": 31.1}}, "structure": {"cell": {"a": 8.079, "b": 11.387, "c": 4.027}, "sites": [["Y", "2a", 0, 0, 0], ["Y", "4f", 0.25, 0.25, 0.5], ["Hf", "2b", 0.5, 0, 0], ["As", "4h", 0.2631, 0, 0.5], ["As", "4i", 0, 0.257, 0]], "relaxed_in": "r²SCAN", "starting_structure": "a calculated one from the Alexandria database"}, "ground_state": {"method": "r²SCAN", "program": "our DFT code", "energy_above_hull_meV_per_atom": 12, "magnetic_order": "none"}, "run_times": {"this_property": ["Our DFT code, r²SCAN single point with Bader charges (8 atoms, 432 k-points): 31 s on 4 vCPUs (AMD EPYC)."]}}